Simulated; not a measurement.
{"formula": "C13H8Cu2N3O4", "space_group": "Cc", "property": "Bader charges", "method": {"name": "r²SCAN+rVV10, with Bader's analysis of the density", "program": "our DFT code", "known_error": "In our tests on over 100 crystals, our DFT code's and VASP's mean charges of an element differed by 0.01 e in the median, and by about 0.3 e at most, in perchlorates, where our DFT code's match a calculation with all the electrons."}, "notes": ["Sites are numbered by element in the order of the structure's list, and are given only where an element's atoms differ by 0.05 e or more.", "A Bader charge is not an oxidation state: in a salt it's usually smaller, and in an alloy it also counts how the atoms share the space.", "Our own script averages the atoms' charges, and gives any maximum of the density on a bond between two like atoms of a non-metal or metalloid to those atoms.", "The remaining notes are on the crystal's structure and ground state.", "r²SCAN binds monovalent Cu in oxides too weakly against divalent Cu and the metal, by about 0.1 eV for each Cu atom in our test against measurement. So it makes Cu₂O unstable against CuO and Cu, though the real one is stable.", "Without a U, the gap in r²SCAN+rVV10 of a compound with moments on an open d shell can be several times too narrow.", "r²SCAN+rVV10 can choose the wrong magnetic order, or give one to a crystal that really has none."], "caution": "The crystal's structure or ground state is in some doubt; see the notes after the results.", "structure": {"cell": {"a": 4.783, "b": 25.173, "c": 10.656, "beta": 95.97}, "sites": [["Cu", "4a", 0, 0.1131, 0], ["Cu", "4a", 0.0248, 0.131, 0.535], ["C", "4a", 0.046, 0.1895, 0.2112], ["C", "4a", 0.1079, 0.4353, 0.3077], ["C", "4a", 0.1103, 0.4763, 0.7248], ["C", "4a", 0.1331, 0.236, 0.2731], ["C", "4a", 0.1423, 0.3716, 0.0112], ["C", "4a", 0.3355, 0.2675, 0.225], ["C", "4a", 0.351, 0.2034, 0.0601], ["C", "4a", 0.3547, 0.4671, 0.8041], ["C", "4a", 0.4343, 0.3188, 0.2868], ["C", "4a", 0.4485, 0.2501, 0.1169], ["C", "4a", 0.4621, 0.4929, 0.3837], ["C", "4a", 0.4847, 0.026, 0.7279], ["C", "4a", 0.4878, 0.067, 0.1388], ["O", "4a", 0.1093, 0.1536, 0.7368], ["O", "4a", 0.1387, 0.3951, 0.6139], ["O", "4a", 0.2301, 0.0606, 0.0981], ["O", "4a", 0.3297, 0.33, 0.3887], ["N", "4a", 0.1516, 0.174, 0.106], ["N", "4a", 0.3432, 0.4446, 0.3847], ["N", "4a", 0.3976, 0.1276, 0.507], ["H", "4a", 0.016, 0.3961, 0.3109], ["H", "4a", 0.0405, 0.2477, 0.3571], ["H", "4a", 0.1146, 0.2276, 0.579], ["H", "4a", 0.1486, 0.0012, 0.9486], ["H", "4a", 0.2931, 0.035, 0.6684], ["H", "4a", 0.437, 0.1881, 0.9773], ["H", "4a", 0.3853, 0.3357, 0.744], ["H", "4a", 0.4602, 0.4291, 0.8044]], "relaxed_in": "r²SCAN+rVV10", "starting_structure": "a measured one from the Crystallography Open Database"}, "values": {"mean_charges_e": {"Cu": 0.96, "C": 0.49, "O": -1.24, "N": -1.37, "H": 0.11}, "charges_of_unlike_sites_e": {"Cu1": 1.21, "Cu2": 0.71, "C1": 0.54, "C2": 0.51, "C3": -0.02, "C4": 0.0, "C5": 0.79, "C6": -0.02, "C7": 0.53, "C8": 0.01, "C9": 1.73, "C10": -0.02, "C11": 0.51, "C12": -0.01, "C13": 1.74, "O1": -1.26, "O2": -1.27, "O3": -1.22, "O4": -1.22, "N1": -1.31, "N2": -1.32, "N3": -1.49, "H1": 0.14, "H2": 0.08, "H3": 0.08, "H4": 0.11, "H5": 0.09, "H6": 0.13, "H7": 0.12, "H8": 0.1}, "mean_basin_volumes_Å3": {"Cu": 14.0, "C": 10.0, "O": 15.0, "N": 15.6, "H": 5.8}}, "ground_state": {"method": "r²SCAN+rVV10", "program": "our DFT code", "energy_above_hull_meV_per_atom": 252, "magnetic_order": "antiferromagnetic", "kind_of_order_is_decided_in_this_method": false}, "notes_on_the_results": {"notes": ["The basins leave out 3% of the cell, where the density is under 0.001 electrons per bohr³.", "The remaining notes are on the crystal's structure and ground state.", "The magnetic order is undecided, since the lowest states are too close to rank with confidence."]}, "run_times": {"this_property": ["Our DFT code, r²SCAN+rVV10 single point with Bader charges (60 atoms, 81 k-points, spin-polarised): 5.4 min on 16 vCPUs (AMD EPYC)."]}}